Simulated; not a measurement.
{"formula": "Ba3Sr2Ti5O15", "space_group": "C2/m", "property": "the band gap as a Kohn–Sham gap plus an explicit derivative discontinuity", "method": {"name": "the GLLB-SC potential, starting from the crystal as relaxed in r²SCAN", "program": "GPAW 26.7.0", "run_in": "GLLB-SC", "in_general": "Kuisma and colleagues' potential (2010) models exact exchange, and jumps when an electron is added. It runs self-consistently on the ground state's structure, in any antiferromagnetic order, without spin–orbit coupling. Against measured gaps (Tran and Blaha's list, 2017), at measured cells, ours err by 0.35 eV without bias for 29 common s–p semiconductors. They average 0.8 eV too high for 19 wide-gap insulators, and 0.9 too low for four copper(I) compounds. GPAW gives the levels and the discontinuity, and our own scripts find the band edges. Any check in JDFTx uses pseudopotentials from an atomic solver of our own, since it can't read GPAW's files.", "caveats": ["The real crystal has Ba and Sr at random. This is an ordered model of it, in a supercell of five formula units, which isn't cubic."]}, "structure": {"cell": {"a": 16.79, "b": 5.602, "c": 6.861, "beta": 105.8}, "sites": [["Ba", "2a", 0, 0, 0], ["Ba", "4i", 0.4002, 0, 0.6016], ["Sr", "4i", 0.1997, 0, 0.8006], ["Ti", "2c", 0, 0, 0.5], ["Ti", "4i", 0.2011, 0, 0.2999], ["Ti", "4i", 0.3978, 0, 0.0995], ["O", "2b", 0, 0.5, 0], ["O", "4f", 0.25, 0.25, 0.5], ["O", "4i", 0.1006, 0, 0.3996], ["O", "4i", 0.2994, 0, 0.1989], ["O", "8j", 0.0523, 0.2475, 0.7002], ["O", "8j", 0.1533, 0.2504, 0.0971]], "relaxed_in": "r²SCAN", "starting_structure": "a guess, made by putting Sr on some of the Ba sites of a supercell of BaTiO3"}, "values": {"band_gap_in_GLLB-SC_in_eV": 3.8, "excess_of_the_least_direct_gap_over_the_band_gap_in_GLLB-SC_in_eV": 0.11}, "notes_on_the_results": {"notes": ["Band gap in GLLB-SC, by GPAW, on the structure that r²SCAN gave: 3.80 eV, indirect, from the zone-boundary point k = (1, 0, −0.5) to Γ. The least direct gap is 3.91 eV, at a point near k = (0.08, 0.07, 0.14). Here k is in the reciprocal axes of the conventional cell.", "The Kohn–Sham levels lie 3.00 eV apart, and the derivative discontinuity raises the empty ones by 0.80 eV.", "Band gap in r²SCAN itself, by our DFT code in the ground state: 2.20 eV, indirect, from the zone-boundary point k = (1, 0, −0.5) to Γ."]}, "run_times": {"this_calculation": ["GPAW, GLLB-SC ground state and band-edge search (25 atoms, 36 k-points): 46 min on 16 vCPUs (AMD EPYC)."]}}